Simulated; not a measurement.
{"formula": "Y7Ir3", "space_group": "P6_3mc", "property": "electric field gradients and quadrupole couplings", "method": {"name": "r²SCAN", "program": "dft", "known_error": "These runs use's own PAW data, which differ from the ground state's."}, "notes": ["The gradients are for atoms at rest. Vzz is the tensor's principal value of largest size. A coupling is the size of eQVzz/h, for the isotope's tabulated quadrupole moment Q (Stone, IAEA, INDC(NDS)-0833, 2021). A site's number counts its element's sites in the structure's order.", "Spin–orbit coupling is left out, which can move the gradients at and beside Ir. In our tests it moved some heavy elements' by next to nothing, and Bi's in Bi₂Se₃ by over half."], "caution": "Some of these results are doubtful; see the notes after them.", "structure": {"cell": {"a": 9.813, "c": 6.258}, "sites": [["Y", "2b", "1/3", "2/3", 0], ["Y", "6c", 0.1246, 0.8754, 0.2059], ["Y", "6c", 0.4587, 0.5413, 0.5247], ["Ir", "6c", 0.1889, 0.8111, 0.7875]], "relaxed_in": "r²SCAN", "starting_structure": "a guess, made by putting other elements into another crystal's structure, and relaxing or resizing it with learned potentials"}, "values": {"sites": {"Y1": {"Vzz_1e21_V_per_m2": -0.78, "asymmetry": 0.0}, "Y2": {"Vzz_1e21_V_per_m2": 7.25, "asymmetry": 0.81}, "Y3": {"Vzz_1e21_V_per_m2": 6.68, "asymmetry": 0.59}, "Ir": {"Vzz_1e21_V_per_m2": 20.3, "asymmetry": 0.6, "Vzz_axis": "at 51° to its shortest bond (to Y)", "isotope": "191Ir", "quadrupole_coupling_size_MHz": 401, "highest_NQR_line_MHz": 212}}}, "ground_state": {"method": "r²SCAN", "program": "dft", "energy_above_hull_meV_per_atom": 27, "magnetic_order": "none"}, "notes_on_the_results": {"notes": ["By Löwdin's projections in the DFT code, Ir's d orbitals hold 8.22 electrons, and dxy + dx²−y² − (dxz + dyz)/2 − dz² is +0.01, with z along the axis of Vzz. These counts move charge from anions to cations, so they compare only between sites with like neighbours, and to about 0.03 electron. A positive imbalance makes Vzz more positive, but uneven p orbitals, which aren't counted, often outweigh it.", "The gradient at Ir is less sure than the known error says.", "At Y1, Y2 and Y3, a coarser mesh of k-points may change the gradient by up to a quarter, or by 0.04 × 10²¹ V/m² where it is small.", "Where the asymmetry is near 1, Vzz's sign and axis say little.", "The remaining notes are on the crystal's structure and ground state.", "The crystal lies 27 meV per atom above another structure of this formula, one built by analogy with a form of Pr₇Ru₃, in space group Pnma."]}, "run_times": {"this_property": ["r²SCAN single point with electric field gradients (20 atoms, 490 k-points): 3.9 min on 4 vCPUs (Intel Xeon).", "r²SCAN single point with electric field gradients on a coarser k-mesh as a check (20 atoms, 200 k-points): 90 s on 4 vCPUs (Intel Xeon).", "r²SCAN single point (20 atoms, 200 k-points): 36 s on 16 vCPUs (Intel Xeon).", "Together these used 31 vCPU-minutes."]}}